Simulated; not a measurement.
{"formula": "Ba4MnRuO8", "space_group": "Cmmm", "property": "dielectric response", "method": {"name": "r²SCAN+U (U = 1.7 eV on Mn) finite displacements for the vibrations and the Born charges, by forces and Berry phases, and HSE06 perturbation theory for the electronic permittivity, at 0 K, in its magnetic order", "program": "dft", "known_error": "In our tests of this method on magnetic insulators in which HSE06 gave a value, most of them with a U, the electronic permittivity was typically 5% from the measured one (12 crystals, whose mean errors reached 10%), and the static one typically 7% (15, many measured at room temperature, whose mean errors reached 21%), but no tested crystal had a moment on a 4d or 5d metal."}, "notes": ["Perturbation theory here doesn't take r²SCAN with spin, so the electronic permittivity is HSE06's, on the same structure.", "The indices and the reflectance, at normal incidence, hold well below the gap and above the vibrations, and the polarisability is by Clausius and Mossotti's relation. A single permittivity is a mean over directions, and the single index and the reflectance follow from the mean electronic permittivity. The principal indices are listed lowest first, and the birefringence is their spread.", "Tensors have x along a and y in the plane of a and b, and a Born tensor is that of the atom at its site's listed position, with a row for each direction of the field. An element's sites are numbered in the structure's order.", "The listed frequencies are harmonic, at Γ and transverse, with each degenerate set given once. Stability away from Γ wasn't calculated.", "The remaining notes are on the crystal's structure and ground state.", "r²SCAN+U can choose the wrong magnetic order, or give one to a crystal that really has none."], "caution": "Some of these results are doubtful; see the notes after them.", "structure": {"cell": {"a": 5.75, "b": 13.087, "c": 5.748}, "sites": [["Ba", "4i", 0, 0.3557, 0], ["Ba", "4j", 0, 0.1425, 0.5], ["Mn", "2a", 0, 0, 0], ["Ru", "2c", 0.5, 0, 0.5], ["O", "4i", 0, 0.1476, 0], ["O", "4j", 0, 0.3477, 0.5], ["O", "8o", 0.2593, 0, 0.2587]], "relaxed_in": "r²SCAN+U (U = 1.7 eV on Mn)", "starting_structure": "a guess, made by putting other elements into another crystal's structure, and relaxing or resizing it with learned potentials"}, "values": {"static_permittivity": 19.7, "electronic_permittivity": 4.85, "ionic_permittivity": 14.9, "refractive_index": 2.2, "principal_refractive_indices": [2.183, 2.21, 2.211], "birefringence": 0.029, "reflectance_below_the_gap": 0.141, "electronic_polarisability_Å3_per_formula_unit": 29.0, "static_permittivity_tensor": [[22.2, 0, 0], [0, 14.9, 0], [0, 0, 22.1]], "electronic_permittivity_tensor": [[4.89, 0, 0], [0, 4.76, 0], [0, 0, 4.88]], "born_charges_e": [{"site": "Ba1", "mean": 2.74, "tensor": [[2.33, 0, 0], [0, 2.89, 0], [0, 0, 2.99]]}, {"site": "Ba2", "mean": 2.78, "tensor": [[3.01, 0, 0], [0, 3.0, 0], [0, 0, 2.33]]}, {"site": "Mn", "mean": 4.01, "tensor": [[4.32, 0, 0], [0, 3.38, 0], [0, 0, 4.34]]}, {"site": "Ru", "mean": 5.95, "tensor": [[6.48, 0, 0], [0, 4.9, 0], [0, 0, 6.46]]}, {"site": "O1", "mean": -2.6, "tensor": [[-2.18, 0, 0], [0, -3.43, 0], [0, 0, -2.17]]}, {"site": "O2", "mean": -2.52, "tensor": [[-1.8, 0, 0], [0, -3.93, 0], [0, 0, -1.83]]}, {"site": "O3", "mean": -2.69, "tensor": [[-3.37, 0, -1.28], [0, -1.33, 0], [-1.27, 0, -3.36]]}], "infrared_active_frequencies_cm-1": [95, 108, 118, 145, 145, 171, 197, 201, 239, 265, 270, 274, 277, 353, 357, 386, 439, 455, 521, 522], "permittivity_that_each_adds": [0.02, 0.01, 0.04, 1.5, 1.56, 1.65, 1.11, 1.18, 0.11, 0.49, 0.01, 2.07, 2.39, 0.16, 0.13, 0.56, 0.99, 0.08, 0.41, 0.41], "other_optical_frequencies_cm-1": [95, 95, 106, 116, 130, 156, 160, 186, 188, 254, 254, 290, 363, 363, 402, 449, 460, 521, 684], "highest_polar_longitudinal_frequency_cm-1": 641}, "ground_state": {"method": "r²SCAN+U", "program": "dft", "energy_above_hull_meV_per_atom": 0, "magnetic_order": "antiferromagnetic", "kind_of_order_is_decided_in_this_method": false}, "notes_on_the_results": {"notes": ["Of the 14.9 that the ions add to the mean permittivity, 2.39 comes from the vibration at 277 cm⁻¹ (kinetic energy 71% O, 15% Mn and 13% Ru), 2.07 from that at 274 cm⁻¹ (67% O, 22% Mn and 11% Ru) and 1.65 from that at 171 cm⁻¹ (34% Ba, 29% Ru, 27% O and 10% Mn). The lowest vibration that adds 0.1 or more is at 145 cm⁻¹ (34% Ba, 27% O, 20% Ru and 19% Mn), and adds 1.50. The polar vibrations' mean frequency, weighted by what each adds and taken over inverse squares, is 208 cm⁻¹.", "The lowest optical vibration's kinetic energy is 99% Ba, and the highest one's 100% O.", "Where the gap without exact exchange is narrow or closed, as it is here, HSE06's electronic permittivity can be far off.", "The structure's symmetry forbids piezoelectricity.", "For comparison, the crystal was relaxed again and calculated wholly in PBEsol, with a U of 3.9 eV on Mn and 3.5 eV on Ru. Its volume there is 2.3% smaller. Its gap on the k-mesh is then 0.66 eV. That gives a mean electronic permittivity of 6.08 and a static one of 20.6, with the lowest vibration at 93 cm⁻¹. That relaxation, and any run in PBEsol with phonons or Berry phases, count in this record's times, but not in its values.", "The remaining notes are on the crystal's structure and ground state.", "The magnetic order is undecided, since the lowest states are too close to rank with confidence.", "The crystal has moments on Ru, which has no U, and in our tests on such compounds the gap in r²SCAN+U was typically a third of HSE06's.", "The ground state leaves out spin–orbit coupling, which is strong on Ru, and can change or remove the moments, and with them the order and any gap."]}, "run_times": {"this_property": ["r²SCAN+U finite-difference Γ-point phonons with their ground state (28 atoms, 60 k-points, spin-polarised): 6.3 min on 16 vCPUs (AMD EPYC).", "r²SCAN+U single point with Berry-phase polarisation, 21 runs (28 atoms, 147 k-points, spin-polarised): 20 s to 1.9 min each on 16 vCPUs (AMD EPYC), summing to 22 min.", "HSE06 single point (28 atoms, 18 k-points, spin-polarised): 6.5 min on 16 vCPUs (AMD EPYC).", "HSE06 DFPT permittivity and Born charges with their ground state (28 atoms, 18 k-points, further k-points of its own for the field's response, spin-polarised): 6.8 min on 32 vCPUs (AMD EPYC).", "PBEsol+U single point, 2 runs (28 atoms, 24 k-points, spin-polarised): 22 to 26 s each on 4 vCPUs (AMD EPYC).", "PBEsol+U single point, 2 runs (28 atoms, spin-polarised): 20 s (100 k-points) and 25 s (128 k-points) on 16 vCPUs (AMD EPYC).", "PBEsol+U search for the lowest filling of the orbitals (28 atoms, 8 k-points, spin-polarised, light settings): 13 s on 4 vCPUs (AMD EPYC).", "PBEsol+U relaxation (28 atoms, 48 k-points, spin-polarised, 6 steps): 28 s on 16 vCPUs (AMD EPYC).", "PBEsol+U single point with band energies, 3 runs (28 atoms, 100 k-points, spin-polarised): from 20 s (bands at 17 k-points) to 51 s (bands at 96 k-points) on 16 vCPUs (AMD EPYC), summing to 1.8 min.", "PBEsol+U DFPT Γ-point phonons, permittivity and Born charges with their ground state (28 atoms, 60 k-points, further k-points of its own for the field's response, spin-polarised): 6.1 min on 16 vCPUs (AMD EPYC).", "Together these used 15 vCPU-hours."]}}